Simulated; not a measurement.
{"molecule": "Rh(OAc)2", "what": "The cross section and rate for the ionisation of bis(acetato)rhodium by electrons, with its polarisability, in the gas", "formula": "C4H6O4Rh", "ligands": {"OAc": "acetato"}, "about": "Each species is calculated as one molecule in vacuum, in its lowest form found. Molecules are chosen to fill series, and some have never been made.", "series": ["The ions of M(OAc)2, in the gas", "The ions of RhX2, in the gas", "The ions of Rh(OAc)ₙ, in the gas"], "method": {"structure": "The lowest form found of the neutral, a doublet, from starts that the learned potential OrbMol-v2 proposed. It was relaxed in ωB97X-D3(BJ), in PySCF.", "cross_section": "The binary-encounter-Bethe (BEB) model of Kim and Rudd (Phys. Rev. A 50, 3954), a formula with no fitted constant, on the binding and kinetic energies of Hartree–Fock orbitals from PySCF 2.15.1. Those are in def2-TZVP. The level with the largest share (83%) of the orbital that ωB97X-D3(BJ)'s ion lacks is moved to ωB97M-V's vertical ionisation energy, as is any that lies above that, and the others keep Hartree–Fock's energies, which are often too deep. The rates depend strongly on those levels, so they're rougher than the peak. It's the total over all the ions that a collision gives, but leaves out excitation followed by autoionisation. Orbitals of like energies are listed together. Atoms beyond Ne have that basis uncontracted, and SBKJC core potentials, after Huo and Kim (Chem. Phys. Lett. 319, 576). Ionisation from those cores is left out.", "on_G₀W₀'s_levels": "The same sum, on ωB97X-D3(BJ)'s orbitals in that basis, with their binding energies from PySCF's G₀W₀ (density-fitted, by analytic continuation), and with no level moved. Each estimates a band of the photoelectron spectrum, without spin–orbit coupling, though beyond about 20 eV a real band often breaks up into satellites. Levels that DFT puts deeper than 40 eV only keep DFT's energies, and are marked so. A level's make-up is Löwdin's, in the free atoms' orbitals. Each spin has levels of its own, which only roughly stand for the ion's multiplets.", "dipole_and_polarisability": "ωB97M-V without its VV10 term, in PySCF, with all electrons in x2c-TZVPPall and diffuse functions. The polarisability is the electronic part alone, from the dipole in small static fields."}, "checks_against_measurements": ["On 1 measured peak cross section of a transition metal's compound, BEB on Hartree–Fock's levels is off by 0.30 Å² (2.0%), but that is too few to judge. BEB on G₀W₀'s levels is off by 9.7%.", "The rates, and the cross sections away from the peak, aren't checked.", "On 23 measured first photoelectron bands of transition metals' compounds (mostly closed shells), G₀W₀ is off by a mean of 0.25 eV (2.6%) and at most 0.7 eV, which passes the limit of 5% that was set beforehand. Their deeper levels aren't checked.", "On 16 measured polarisabilities (of hydrides, halides, three metallocenes and OsO4), ωB97M-V is off by a mean of 0.31 Å³ (3.6%), which passes the limit of 6% that was set beforehand, as do its trends. It had no case like this one, so this counts as unchecked."], "vertical_ionisation_energy_eV": {"ωB97M-V": 8.98, "PBE0-D3(BJ)": 8.64, "r²SCAN-D4": 8.32, "B2GP-PLYP-D3(BJ)": 8.76}, "Hartree–Fock_orbitals_[binding_eV,kinetic_eV,electrons]": [[11.5, 76.2, 1, "moved to the ionisation energy"], [11.7, 73.8, 1], [12.2, 65.1, 1], [12.3, 78.9, 2], [12.5, 76.7, 1], [12.7, 64.4, 4], [13.0, 59.5, 2], [13.5, 80.3, 1], [13.8, 65.5, 3], [14.1, 54.7, 1], [14.3, 67.3, 1], [14.9, 61.3, 1], [15.1, 35.9, 2], [15.6, 34.2, 6], [17.6, 37.8, 2], [18.0, 41.6, 2], [18.3, 47.6, 2], [18.3, 54.7, 2], [18.7, 54.7, 2], [19.1, 50.1, 2], [20.9, 59.9, 4], [27.8, 38.8, 4], [35.9, 77.3, 4], [39.4, 67.2, 4], [64.6, 65.4, 3], [66.4, 65.5, 2], [67.4, 64.8, 1], [103.2, 43.3, 2], [308.0, 436.0, 8], [559.5, 794.4, 8]], "BEB_cross_section_Å²": {"10 eV": 0.047, "12 eV": 0.151, "15 eV": 1.06, "20 eV": 4.21, "30 eV": 9.97, "50 eV": 15.6, "70 eV": 17.4, "100 eV": 17.9, "200 eV": 15.3, "500 eV": 9.56, "1000 eV": 5.94}, "its_peak": {"eV": 92, "Å²": 17.9}, "BEB_rate_coefficient_for_Maxwellian_electrons_m³_per_s": {"kT = 2 eV": {"value": 1.8e-16, "with_the_methods'_highest_and_lowest_ionisation_energies": [1.8e-16, 2.2e-16]}, "kT = 3 eV": {"value": 1.8e-15, "with_the_methods'_highest_and_lowest_ionisation_energies": [1.8e-15, 2e-15]}, "kT = 5 eV": {"value": 1.5e-14, "with_the_methods'_highest_and_lowest_ionisation_energies": [1.5e-14, 1.6e-14]}, "kT = 10 eV": {"value": 9.7e-14, "with_the_methods'_highest_and_lowest_ionisation_energies": [9.7e-14, 9.8e-14]}}, "on_G₀W₀'s_levels": {"G₀W₀_levels_[binding_eV,kinetic_eV,electrons,make-up]": [[9.1, 79.4, 1, "72% Rh 4d, 28% O 2p"], [9.5, 78.5, 3, "81% Rh 4d"], [9.9, 74.7, 2, "78% Rh 4d"], [10.3, 73.5, 1, "86% Rh 4d"], [10.9, 68.9, 2, "97% O 2p"], [11.5, 63.6, 4, "87% O 2p"], [11.9, 62.9, 2, "68% O 2p, 32% Rh 4d"], [12.2, 68.9, 2, "80% O 2p"], [12.7, 55.9, 1, "53% O 2p, 27% C 2p"], [13.0, 59.1, 1, "39% O 2p, 28% C 2p"], [14.2, 36.7, 4, "44% C 2p, 26% H 1s"], [14.7, 35.6, 4, "49% C 2p, 31% H 1s"], [16.2, 38.6, 4, "47% C 2p, 37% O 2p"], [16.3, 49.0, 2, "43% O 2p, 38% C 2p"], [16.6, 53.8, 4, "52% O 2p, 22% C 2p"], [16.8, 55.0, 2, "55% O 2p"], [18.5, 58.2, 4, "36% O 2p"], [24.4, 39.6, 4, "48% C 2s, 24% H 1s"], [30.2, 78.8, 4, "68% O 2s, 26% C 2p"], [33.5, 67.7, 4, "54% O 2s, 25% C 2s"], [56.9, 65.5, 4, "99% Rh 4p", "DFT's"], [57.9, 65.3, 2, "99% Rh 4p", "DFT's"], [90.7, 43.9, 2, "99% Rh 4s", "DFT's"], [281.7, 435.5, 8, "99% C 1s", "DFT's"], [523.3, 793.8, 8, "100% O 1s", "DFT's"]], "BEB_cross_section_Å²": {"10 eV": 0.104, "12 eV": 0.792, "15 eV": 2.71, "20 eV": 7.04, "30 eV": 13.7, "50 eV": 19.8, "70 eV": 21.7, "100 eV": 21.8, "200 eV": 18.3, "500 eV": 11.2, "1000 eV": 6.95}, "its_peak": {"eV": 86, "Å²": 22.0}, "BEB_rate_coefficient_for_Maxwellian_electrons_m³_per_s": {"kT = 2 eV": 4.7e-16, "kT = 3 eV": 3.8e-15, "kT = 5 eV": 2.6e-14, "kT = 10 eV": 1.4e-13}, "agreement": "Its first level, at 9.10 eV, is 2% above ωB97M-V's vertical ionisation energy without its spin–orbit shift. Its peak is 23% above that on Hartree–Fock's levels, and its rate at kT = 3 eV is 108% above theirs."}, "in_ωB97M-V": {"dipole_moment_D": 0.01, "mean_polarisability_Å³": 13.8}, "atoms_in_ωB97X-D3(BJ)_Å": "Rh 0.000 0.000 0.000; O 0.314 1.982 0.515; C -0.571 1.891 1.427; C -0.894 3.042 2.329; O -1.145 0.760 1.550; H -0.720 3.993 1.808; H -0.226 2.997 3.203; H -1.932 2.969 2.680; O -0.318 -1.980 -0.519; C 0.571 -1.891 -1.427; C 0.897 -3.041 -2.330; O 1.150 -0.762 -1.545; H 0.648 -3.992 -1.840; H 0.290 -2.947 -3.244; H 1.957 -3.009 -2.615", "run_times": ["ωB97X-D3(BJ) relaxations of a neutral species, with its vibrations, and its single points in four functionals and with spin–orbit coupling, and its ions at that structure, its Hartree–Fock orbitals and its dipole in small fields, in PySCF (15 atoms): 1,987 s on 8 vCPUs (Intel Xeon).", "ωB97X-D3(BJ) single points of a neutral and its cation, with the neutral's Hartree–Fock orbitals and G0W0 levels, in PySCF (15 atoms): 282 s on 8 vCPUs (AMD EPYC)."]}